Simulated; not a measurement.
{"formula": "Cs3Pb2I2Cl5", "space_group": "I4/mmm", "property": "relaxed structure and formation energy", "method": {"name": "r²SCAN+rVV10", "program": "dft"}, "notes": ["A learned potential took the relaxation's first steps, and DFT finished it. No distortion of lower symmetry was looked for, except any that an order of spins or orbitals brings, so the crystal may be unstable against one.", "The values with spin–orbit coupling rest on a further run, with no atom moved. All the others leave it out. In our tests on four compounds of Pb, formation energies lay 0.12 eV per atom below measured enthalpies on average without the coupling, and 0.03 below with it.", "The hull is built from a list of measured and predicted phases of these elements, in the same method. Most of those were relaxed by a learned potential and then loosely by DFT, which in a few left the potential's cell as it was.", "Without spin–orbit coupling, which lowers free atoms of Tl, Pb, Bi and Po, the cohesive energy is too high.", "A label such as Cs1 counts that element's sites, in the structure's order.", "The formation energy is relative to bcc Cs, fcc Pb, solid I₂ and Cl₂ molecules.", "Our list of phases has no other structure of this formula, so none was compared.", "Without spin–orbit coupling, the gap in r²SCAN+rVV10 of a halide of Tl or Pb is typically about 10% too narrow.", "With spin–orbit coupling a gap in r²SCAN+rVV10 is usually too narrow, so it needn't be nearer the real one than the gap without."], "values": {"formation_energy_eV_per_atom": -1.74, "energy_above_hull_meV_per_atom": 7, "cohesive_energy_eV_per_atom": 3.24, "band_gap_eV": 2.62, "gap_is_direct": true, "least_direct_gap_eV": 2.62, "density_g_per_cm3": 4.37, "volume_Å3_per_atom": 39.38, "magnetic_order": "none", "formation_energy_with_spin_orbit_eV_per_atom": -1.689, "band_gap_with_spin_orbit_eV": 1.63, "least_direct_gap_with_spin_orbit_eV": 1.63, "dimensions_of_bonding": 3, "is_polar": false, "nearest_neighbours_Å": {"Pb–Cl": 2.82, "Pb–I": 3.18, "Cs–Cl": 3.73}, "neighbours": {"Cs1": "12 Cl (8 at 3.87 and 4 at 3.98 Å) [CsCl₁₂ cuboctahedron]", "Cs2": "4 Cl at 3.73 Å and 5 I (1 at 3.81 and 4 at 4.08 Å)", "Pb": "5 Cl (4 at 2.82 and 1 at 2.83 Å) and 1 I at 3.18 Å [PbCl₅I octahedron, angles 86 to 94°]", "I": "1 Pb at 3.18 Å and 5 Cs (1 at 3.81 and 4 at 4.08 Å)", "Cl1": "2 Pb at 2.83 Å (180° apart) and 4 Cs at 3.98 Å", "Cl2": "2 Pb at 2.82 Å (173° apart) and 4 Cs (2 at 3.73 and 2 at 3.87 Å)"}, "lowest_mixture_of_other_formulas": [{"formula": "Cs2PbI2Cl2", "space_group": "I4/mmm", "share_of_atoms": 0.583, "formation_energy_eV_per_atom": -1.683, "structure_is_from": "the Materials Project"}, {"formula": "CsPb2Cl5", "space_group": "I4/mcm", "share_of_atoms": 0.286, "formation_energy_eV_per_atom": -1.71, "structure_is_from": "the Materials Project"}, {"formula": "Cs4PbCl6", "space_group": "R-3c", "share_of_atoms": 0.131, "formation_energy_eV_per_atom": -2.113, "structure_is_from": "the Materials Project"}], "energy_above_that_mixture_meV_per_atom": 7}, "structure": {"cell": {"a": 5.627, "c": 29.849}, "sites": [["Cs", "2a", 0, 0, 0], ["Cs", "4e", 0, 0, 0.1709], ["Pb", "4e", 0, 0, 0.4052], ["I", "4e", 0, 0, 0.2987], ["Cl", "2b", 0, 0, 0.5], ["Cl", "8g", 0, 0.5, 0.0888]], "relaxed_in": "r²SCAN+rVV10", "before_relaxation": {"source": "a calculated one from the Alexandria database", "space_group": "I4/mmm", "cell": {"a": 5.747, "c": 30.734}, "sites": [["Cs", "2a", 0, 0, 0], ["Cs", "4e", 0, 0, 0.1733], ["Pb", "4e", 0, 0, 0.406], ["I", "4e", 0, 0, 0.3015], ["Cl", "2b", 0, 0, 0.5], ["Cl", "8g", 0, 0.5, 0.091]]}}, "notes_on_the_results": {"notes": ["Through its 1 I and 5 Cl, Pb shares corners with 5 Pb (Pb–Cl–Pb 173 to 180°). That count leaves out Cs.", "No moments survive from a start with parallel spins.", "The band gap is direct, at the zone-boundary point k = (0.5, 0.5, 0). Here k is in the reciprocal axes of the conventional cell."], "on_the_method": {"known_error": "On compounds with a large volume per atom in our tests, it missed measured formation enthalpies by 0.06 eV per atom and volumes by 1.7% on average. Its competing phases and elements may have used any of our builds. Put on one zero, their energies agreed within 0.13 meV per atom in nine of ten, but about one magnetic run in fifty ended in another state."}}, "run_times": {"relaxation_and_ground_state": ["The learned potential PET-MAD, first guess at the structure, which DFT may not use (12 atoms): 13 s on 4 vCPUs (Intel Xeon).", "r²SCAN+rVV10 single point, 2 runs (12 atoms, 25 k-points): 9 s and 13 s (spin-polarised) on 4 vCPUs (AMD EPYC).", "r²SCAN+rVV10 relaxation (12 atoms, 25 k-points, 7 steps): 20 s on 4 vCPUs (AMD EPYC).", "r²SCAN+rVV10 relaxation (12 atoms, 100 k-points, 2 steps): 9 s on 16 vCPUs (AMD EPYC).", "r²SCAN+rVV10 single point with band energies (12 atoms, 25 k-points, bands at 29 k-points): 6 s on 16 vCPUs (AMD EPYC).", "r²SCAN+rVV10 single point with band energies (12 atoms, 25 k-points, bands at 7 k-points): 11 s on 4 vCPUs (AMD EPYC).", "r²SCAN+rVV10+SOC single point with band energies, 2 runs (12 atoms, 25 k-points): 12 s (bands at 6 k-points) and 22 s (with a search for the band edges over many further k-points) on 16 vCPUs (AMD EPYC).", "Together these used 17 vCPU-minutes."]}}